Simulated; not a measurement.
{"formula": "IOCl", "space_group": "P2_1/c", "property": "orbital make-up of the electronic states", "method": {"name": "r²SCAN+rVV10, with Löwdin's projections of the states", "program": "our DFT code", "known_error": "In our tests on 61 crystals, our DFT code and VASP agreed within 0.05 eV on a centre and 1 point on a share nine times in ten, but another choice of orbitals often changes a share by 10 to 60% of itself, and typically moves a centre by 0.1 eV, or by 0.3 for an early metal's d and 0.7 for a metal's p."}, "notes": ["Our DFT code projects the states on free atoms' orbitals, made orthogonal by Löwdin's method, and our own script averages over energy, so counts and shares are approximate.", "A shell's centre is the mean energy of the middle 80% of its filled states, over all its element's atoms, and its marks are the means around their 10% and 90% points. Its count includes its share of the bonds, so a formally empty shell has one too.", "What a shell has below the lowest energy that is counted, as in the 2s bands of N, O and F, is left out, so its count can be short.", "Energies are from the valence-band top, and states are counted down to −12 eV. A shell may have gaps between its marks, so its centre is a mean and needn't be a level. Weight in a distant band can pull a mark far out, and the centre too.", "The shares of the highest filled and the lowest empty state are means over any states that are degenerate with them. Those within 0.3 eV can differ, since a flatter band nearby can outweigh that state.", "The rest of the states lies in shells that aren't named, such as most elements' outer s, or in no orbital, as between the atoms.", "These states are calculated without spin–orbit coupling, which would split I 5p.", "The remaining notes are on the crystal's structure and ground state.", "The gap of a halide in r²SCAN+rVV10 is typically 25 to 35% too narrow, by our tests.", "With spin–orbit coupling a gap in r²SCAN+rVV10 is usually too narrow, so it needn't be nearer the real one than the gap without."], "values": {"filled_shells": {"I 5p": {"electrons_per_atom": 3.4, "centre_eV": -3.41, "lower_mark_eV": -6.6, "upper_mark_eV": -0.3}, "Cl 3p": {"electrons_per_atom": 5.4, "centre_eV": -2.18, "lower_mark_eV": -4.4, "upper_mark_eV": -0.9}, "O 2p": {"electrons_per_atom": 4.6, "centre_eV": -3.56, "lower_mark_eV": -6.5, "upper_mark_eV": -1.2}}, "shares_within_0.3_eV_of_the_valence_band_top_percent": {"I 5p": 51, "Cl 3p": 30, "O 2p": 17, "the rest": 2}, "shares_within_0.3_eV_of_the_conduction_band_bottom_percent": {"I 5p": 57, "Cl 3p": 16, "O 2p": 14, "the rest": 13}, "shares_of_the_highest_filled_state_percent": {"I 5p": 49, "Cl 3p": 36, "O 2p": 13, "the rest": 2}, "shares_of_the_lowest_empty_state_percent": {"I 5p": 60, "O 2p": 16, "Cl 3p": 11, "the rest": 13}}, "structure": {"cell": {"a": 7.796, "b": 4.781, "c": 8.702, "beta": 116.99}, "sites": [["I", "4e", 0.1899, 0.0976, 0.3644], ["Cl", "4e", 0.3904, 0.7414, 0.5838], ["O", "4e", 0.0361, 0.1042, 0.6682]], "relaxed_in": "r²SCAN+rVV10", "starting_structure": "a calculated one from the Alexandria database"}, "ground_state": {"method": "r²SCAN+rVV10", "program": "our DFT code", "energy_above_hull_meV_per_atom": 80, "magnetic_order": "none"}, "run_times": {"this_property": ["Our DFT code, r²SCAN+rVV10 single point with density of states (12 atoms, 96 k-points, 672-point k-mesh for the density of states): 47 s on 16 vCPUs (Intel Xeon)."]}}